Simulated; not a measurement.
{"formula": "Rh2Pt6Zn", "space_group": "P4_2/mnm", "property": "Bader charges", "method": {"name": "r²SCAN, with Bader's analysis of the density", "program": "our DFT code", "known_error": "In our tests on over 100 crystals, our DFT code's and VASP's mean charges of an element differed by 0.01 e in the median, and by about 0.3 e at most, in perchlorates, where our DFT code's match a calculation with all the electrons."}, "notes": ["A Bader charge is not an oxidation state: in a salt it's usually smaller, and in an alloy it also counts how the atoms share the space.", "Our own script averages the atoms' charges, and gives any maximum of the density on a bond between two like atoms of a non-metal or metalloid to those atoms.", "Electrons between the atoms, as in an electride, count as an atom's unless the density has a maximum there.", "The values leave out spin–orbit coupling."], "values": {"mean_charges_e": {"Rh": 0.17, "Pt": -0.19, "Zn": 0.76}, "mean_basin_volumes_Å3": {"Rh": 13.7, "Pt": 15.9, "Zn": 9.6}}, "structure": {"cell": {"a": 8.26, "c": 3.884}, "sites": [["Rh", "4f", 0.3347, 0.3347, 0], ["Pt", "4g", 0.3385, 0.6615, 0], ["Pt", "8i", 0.0007, 0.3276, 0], ["Zn", "2a", 0, 0, 0]], "relaxed_in": "r²SCAN", "starting_structure": "a calculated one from the Alexandria database"}, "ground_state": {"method": "r²SCAN", "program": "our DFT code", "energy_above_hull_meV_per_atom": 28, "magnetic_order": "none"}, "run_times": {"this_property": ["Our DFT code, r²SCAN single point with Bader charges (18 atoms, 350 k-points): 69 s on 4 vCPUs (Intel Xeon)."]}}